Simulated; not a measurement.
{"formula": "CoTaTe5", "space_group": "Cmcm", "property": "band gap", "method": {"name": "HSE06, without phonons or spin–orbit coupling, but for the values that name the coupling", "program": "dft", "known_error": "In our tests HSE06 closed several narrow gaps, of up to 0.3 eV, and an optical one of 0.75 eV. A zero can also be false where the real crystal has a lower symmetry."}, "notes": ["The calculation keeps the crystal's symmetry, so it could miss a gap that needs orbitals or charges to order, or atoms to pair."], "values": {"band_gap_eV": 0.0, "band_gap_with_spin_orbit_eV": 0.0}, "structure": {"cell": {"a": 3.628, "b": 13.151, "c": 15.265}, "sites": [["Co", "4a", 0, 0, 0], ["Ta", "4c", 0, 0.4826, 0.25], ["Te", "4c", 0, 0.8219, 0.25], ["Te", "8f", 0, 0.0955, 0.1424], ["Te", "8f", 0, 0.3915, 0.071]], "relaxed_in": "r²SCAN+rVV10", "starting_structure": "a calculated one, made by putting other elements into a structure from the Materials Project or the Crystallography Open Database and relaxing it with the learned potential PET-OMat"}, "ground_state": {"method": "r²SCAN+rVV10", "program": "dft", "energy_above_hull_meV_per_atom": 25, "band_gap_eV": 0.0, "band_gap_with_spin_orbit_eV": 0.0, "magnetic_order": "none"}, "notes_on_the_results": {"notes": ["When HSE06 is made self-consistent with spin–orbit coupling, there is still no gap."]}, "run_times": {"this_property": ["HSE06 single point with band energies (14 atoms, 40 k-points, bands at 8 k-points): 44 s on 16 vCPUs (AMD EPYC).", "HSE06 single point (14 atoms, 40 k-points): 26 s on 16 vCPUs (AMD EPYC).", "r²SCAN+SOC single point with band energies (14 atoms, 96 k-points, with a search for the band edges over many further k-points): 87 s on 16 vCPUs (Intel Xeon).", "HSE06+SOC single point with band energies (14 atoms, 40 k-points, bands at 4 k-points): 19 min on 16 vCPUs (Intel Xeon).", "r²SCAN single point (14 atoms, 40 k-points): 20 s on 4 vCPUs (Intel Xeon).", "r²SCAN single point (14 atoms, 324 k-points): 23 s on 16 vCPUs (Intel Xeon).", "r²SCAN single point with band energies (14 atoms, 225 k-points, bands at 150 k-points): 40 s on 16 vCPUs (Intel Xeon).", "Together these used 6.1 vCPU-hours."]}}